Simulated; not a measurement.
{"formula": "V2CoRh9", "space_group": "P4/mmm", "property": "orbital make-up of the electronic states", "method": {"name": "r²SCAN, with Löwdin's projections of the states", "program": "our DFT code", "known_error": "In our tests on 61 crystals, our DFT code and VASP agreed within 0.05 eV on a centre and 1 point on a share nine times in ten, but another choice of orbitals often changes a share by 10 to 60% of itself, and typically moves a centre by 0.1 eV, or by 0.3 for an early metal's d and 0.7 for a metal's p."}, "notes": ["Our DFT code projects the states on free atoms' orbitals, made orthogonal by Löwdin's method, and our own script averages over energy, so counts and shares are approximate.", "A shell's centre is the mean energy of the middle 80% of its filled states, over all its element's atoms, and its marks are the means around their 10% and 90% points. Its count includes its share of the bonds, so a formally empty shell has one too.", "Energies are from the Fermi level, and states are counted down to −12 eV, or −17 for V 3d. A shell may have gaps between its marks, so its centre is a mean and needn't be a level. Weight in a distant band can pull a mark far out, and the centre too.", "Densities of states are of both spins, and are converged to about 5%, except beside narrow peaks and in dips. Those at the Fermi level are averaged over about 0.1 eV, so beside a steep edge they take in its tail.", "The rest of the states lies in shells that aren't named, such as most elements' outer s, or in no orbital, as between the atoms. Most metals' empty p shells aren't projected on, so their neighbours' counts and shares take in part of that weight.", "The remaining notes are on the crystal's structure and ground state.", "r²SCAN puts the magnetic metals Cr, Fe and Co too low in energy beside many of their compounds, so one that has been made can seem unstable, most of all where that element is among its competing phases.", "r²SCAN can give a metal moments that are too large, or that the real one lacks, and can choose the wrong order."], "structure": {"cell": {"a": 3.77, "c": 11.3}, "sites": [["V", "2g", 0, 0, 0.3292], ["Co", "1a", 0, 0, 0], ["Rh", "1c", 0.5, 0.5, 0], ["Rh", "2e", 0, 0.5, 0.5], ["Rh", "2h", 0.5, 0.5, 0.3344], ["Rh", "4i", 0, 0.5, 0.1693]], "relaxed_in": "r²SCAN", "starting_structure": "a calculated one from the Alexandria database"}, "values": {"filled_shells": {"V 3d": {"electrons_per_atom": 3.7, "centre_eV": -2.4, "lower_mark_eV": -5.1, "upper_mark_eV": -0.5}, "Co 3d": {"electrons_per_atom": 7.5, "centre_eV": -3.02, "lower_mark_eV": -5.1, "upper_mark_eV": -0.7}, "Rh 4d": {"electrons_per_atom": 8.2, "centre_eV": -3.1, "lower_mark_eV": -5.3, "upper_mark_eV": -0.8}}, "states_at_the_fermi_level_per_eV_per_atom": 0.72, "mean_states_per_eV_per_atom_in_ranges_from_the_fermi_level": {"−1.5 to 0 eV": 1.21, "−0.3 to 0 eV": 0.84, "0 to 0.3 eV": 0.71, "0 to 1.5 eV": 1.2}, "shares_at_the_fermi_level_percent": {"Rh 4d": 64, "V 3d": 14, "Co 3d": 12, "the rest": 10}, "states_at_the_fermi_level_per_eV_per_atom_of_its_element": {"V 3d": 0.61, "Co 3d": 1.03, "Rh 4d": 0.61}}, "ground_state": {"method": "r²SCAN", "program": "our DFT code", "energy_above_hull_meV_per_atom": 20, "magnetic_order": "antiferromagnetic"}, "notes_on_the_results": {"notes": ["Within 1.5 eV of the Fermi level the density of states, per eV and atom and averaged over about 0.1 eV, is highest (1.62) at +1.05 eV. Within 1.5 eV of the Fermi level it is lowest (0.71) at +0.20 eV."]}, "run_times": {"this_property": ["Our DFT code, r²SCAN single point with density of states, 2 runs (24 atoms, 1,377-point k-mesh for the density of states, spin-polarised): 13 min (250 k-points) and 15 min (896 k-points) on 16 vCPUs."]}}